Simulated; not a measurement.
{"formula": "Y4GeTe3", "space_group": "I4/mmm", "property": "orbital make-up of the electronic states", "method": {"name": "r²SCAN+rVV10, with Löwdin's projections of the states", "program": "our DFT code", "known_error": "In our tests on 61 crystals, our DFT code and VASP agreed within 0.05 eV on a centre and 1 point on a share nine times in ten, but another choice of orbitals often changes a share by 10 to 60% of itself, and typically moves a centre by 0.1 eV, or by 0.3 for an early metal's d and 0.7 for a metal's p."}, "notes": ["Our DFT code projects the states on free atoms' orbitals, made orthogonal by Löwdin's method, and our own script averages over energy, so counts and shares are approximate.", "A shell's centre is the mean energy of the middle 80% of its filled states, over all its element's atoms, and its marks are the means around their 10% and 90% points. Its count includes its share of the bonds, so a formally empty shell has one too.", "Energies are from the Fermi level, and states are counted down to −17 eV. A shell may have gaps between its marks, so its centre is a mean and needn't be a level. Weight in a distant band can pull a mark far out, and the centre too.", "Densities of states are of both spins, and are converged to about 5%, except beside narrow peaks and in dips. Those at the Fermi level are averaged over about 0.1 eV, so beside a steep edge they take in its tail.", "The rest of the states lies in shells that aren't named, such as most elements' outer s, or in no orbital, as between the atoms. Most metals' empty p shells aren't projected on, so their neighbours' counts and shares take in part of that weight.", "The d shell of Y is wide enough to take in part of the neighbours' states, so its weight in the filled states and at the Fermi level can be too high.", "These states are calculated without spin–orbit coupling, which would split Te 5p."], "caution": "The crystal's structure or ground state is in some doubt; see the notes after the results.", "structure": {"cell": {"a": 6.068, "c": 12.243}, "sites": [["Y", "4c", 0, 0.5, 0], ["Y", "4e", 0, 0, 0.2308], ["Ge", "2a", 0, 0, 0], ["Te", "2b", 0, 0, 0.5], ["Te", "4d", 0, 0.5, 0.25]], "relaxed_in": "r²SCAN+rVV10", "starting_structure": "a calculated one from the Alexandria database"}, "values": {"filled_shells": {"Y 4d": {"electrons_per_atom": 2.1, "centre_eV": null, "lower_mark_eV": null, "upper_mark_eV": -0.4}, "Ge 4s": {"electrons_per_atom": 1.4, "centre_eV": -8.48, "lower_mark_eV": -8.6, "upper_mark_eV": -7.5}, "Ge 4p": {"electrons_per_atom": 3.3, "centre_eV": -2.04, "lower_mark_eV": -3.5, "upper_mark_eV": -1.5}, "Te 5s": {"electrons_per_atom": 1.6, "centre_eV": -12.83, "lower_mark_eV": -13.2, "upper_mark_eV": -12.4}, "Te 5p": {"electrons_per_atom": 4.5, "centre_eV": -4.5, "lower_mark_eV": -5.6, "upper_mark_eV": -3.4}}, "states_at_the_fermi_level_per_eV_per_atom": 0.37, "mean_states_per_eV_per_atom_in_ranges_from_the_fermi_level": {"−1.5 to 0 eV": 0.2, "−0.3 to 0 eV": 0.33, "0 to 0.3 eV": 0.42, "0 to 1.5 eV": 0.69}, "shares_at_the_fermi_level_percent": {"Y 4d": 84, "Te 5p": 6, "Ge 4p": 4, "the rest": 6}, "states_at_the_fermi_level_per_eV_per_atom_of_its_element": {"Y 4d": 0.62, "Ge 4s": 0.003, "Ge 4p": 0.11, "Te 5s": 0.005, "Te 5p": 0.058}}, "ground_state": {"method": "r²SCAN+rVV10", "program": "our DFT code", "energy_above_hull_meV_per_atom": 35, "magnetic_order": "none"}, "notes_on_the_results": {"notes": ["Part of Y 4d lies far down, among the s bands, which pull its lower mark down to −8.8 eV, and can pull its centre too, which comes out at −3.27 eV, so neither is given as a value.", "Within 1.5 eV of the Fermi level the density of states, per eV and atom and averaged over about 0.1 eV, is highest (1.06) at the upper end of that range. Within 1.5 eV of the Fermi level it is lowest (0.087) at −1.20 eV.", "The remaining notes are on the crystal's structure and ground state.", "Another structure of this formula, one from Alexandria in space group Cmmm, lies 32 meV per atom below the crystal."]}, "run_times": {"this_property": ["Our DFT code, r²SCAN+rVV10 single point with density of states (8 atoms, 7×7×7 k-mesh, 12×12×12 k-mesh for the density of states): 12 s on 16 vCPUs (AMD EPYC)."]}}